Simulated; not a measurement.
{"formula": "Rb4SrBr6", "space_group": "R-3c", "property": "effective masses", "method": {"name": "r²SCAN+rVV10 without spin–orbit coupling or phonons, as the bare bands' conductivity masses, averaged over each edge's carriers at 300 K", "program": "The DFT code and BoltzTraP2 26.3.1", "known_error": "We have no test on bands as narrow as its holes', whose masses depend strongly on the functional, and whose real carriers often hop as small polarons, while in our tests the electrons' masses of 12 semiconductors were 8% off HSE06's."}, "notes": ["A carrier's mass is the harmonic mean over directions.", "The distance to the next band is the least at one k-point, among the states within 0.1 eV of the edge.", "Coordinates of k are in the reciprocal axes of the conventional cell.", "The remaining notes are on the crystal's structure and ground state.", "The gap of a halide in r²SCAN+rVV10 is typically 25 to 35% too narrow, by our tests."], "caution": "Some of these results are doubtful; see the notes after them.", "values": {"electron_mass_mₑ": 0.38, "electron_masses_by_direction_mₑ": {"in the ab plane": 0.39, "along c": 0.36}, "electron_density_of_states_mass_mₑ": 0.37, "effective_density_of_conduction_states_at_300_K_per_cm3": 5.7e+18, "conduction_bottom_at": "Γ", "distance_to_the_next_conduction_band_eV": 1.21, "hole_mass_mₑ": 13, "hole_masses_by_direction_mₑ": {"in the ab plane": 10, "along c": 26}, "hole_density_of_states_mass_mₑ": 18, "effective_density_of_valence_states_at_300_K_per_cm3": 1.9e+21, "valence_top_at": "near k = (0.26, 0.26, 0)", "distance_to_the_next_valence_band_eV": 0.0}, "structure": {"cell": {"a": 13.23, "c": 16.452}, "sites": [["Rb", "6a", 0, 0, 0.25], ["Rb", "18e", 0.378, 0, 0.25], ["Sr", "6b", 0, 0, 0], ["Br", "36f", 0.032, 0.1986, 0.3936]], "relaxed_in": "r²SCAN+rVV10", "starting_structure": "a calculated one from the Alexandria database"}, "ground_state": {"method": "r²SCAN+rVV10", "program": "dft", "energy_above_hull_meV_per_atom": 10, "magnetic_order": "none"}, "notes_on_the_results": {"notes": ["With spin–orbit coupling the valence top is at Γ, so the holes' masses may differ from these."]}, "run_times": {"this_property": ["r²SCAN+rVV10 single point with band energies, 5 runs (22 atoms, 3×3×3 k-mesh): from 15 s (bands at 14 k-points) to 2.4 min (bands at 320 k-points) on 16 vCPUs, summing to 4.5 min.", "r²SCAN+rVV10 single point with band energies (22 atoms, 3×3×3 k-mesh, bands at 1 k-point): 9 s on 4 vCPUs (AMD EPYC).", "BoltzTraP2, band interpolation and Boltzmann transport (22 atoms, 16 bands, 161 irreducible k-points): 5 s on 4 vCPUs (AMD EPYC).", "Together these used 73 vCPU-minutes."]}}